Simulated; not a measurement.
{"formula": "Ba2BiScS5", "space_group": "Cmc2_1", "property": "effective masses", "method": {"name": "r²SCAN+rVV10 without spin–orbit coupling or phonons, as the bare bands' conductivity masses, averaged over each edge's carriers at 300 K", "program": "The DFT code and BoltzTraP2 26.3.1", "known_error": "Without spin–orbit coupling, masses in compounds of Tl, Pb, Bi, Po or At can be far off, and in our tests on two lead chalcogenides were about four times the measured ones or more."}, "notes": ["A carrier's mass is the harmonic mean over directions.", "The distance to the next band is the least at one k-point, among the states within 0.1 eV of the edge.", "Spin–orbit coupling on its heavy atoms can change the masses markedly.", "Coordinates of k are in the reciprocal axes of the conventional cell.", "The remaining notes are on the crystal's structure and ground state.", "Without spin–orbit coupling, the gap in r²SCAN+rVV10 of a compound of Pb, Bi or Po can be far wider than the real one, as it is in PbTe and Bi₂Te₃.", "With spin–orbit coupling a gap in r²SCAN+rVV10 is usually too narrow, so it needn't be nearer the real one than the gap without."], "caution": "Some of these results are doubtful; see the notes after them.", "values": {"electron_mass_mₑ": 1.1, "electron_masses_by_direction_mₑ": {"along a": 0.68, "along c": 0.85, "along b": 14}, "electron_density_of_states_mass_mₑ": 2.4, "effective_density_of_conduction_states_at_300_K_per_cm3": 9.5e+19, "conduction_bottom_at": "zone-boundary point k = (0.5, 0.5, 0)", "distance_to_the_next_conduction_band_eV": 0.18, "hole_mass_mₑ": 0.74, "hole_masses_by_direction_mₑ": {"along c": 0.35, "along a": 0.87, "along b": 20}, "hole_density_of_states_mass_mₑ": 1.6, "effective_density_of_valence_states_at_300_K_per_cm3": 5e+19, "valence_top_at": "near k = (0.5, 0, 0)", "distance_to_the_next_valence_band_eV": 0.73}, "structure": {"cell": {"a": 4.137, "b": 17.359, "c": 13.303}, "sites": [["Ba", "4a", 0, 0.1065, 0], ["Ba", "4a", 0, 0.1449, 0.3774], ["Bi", "4a", 0, 0.4658, 0.2258], ["Sc", "4a", 0, 0.2154, 0.6571], ["S", "4a", 0, 0.07, 0.6078], ["S", "4a", 0, 0.2786, 0.0336], ["S", "4a", 0, 0.318, 0.2901], ["S", "4a", 0, 0.36, 0.6848], ["S", "4a", 0, 0.4893, 0.9167]], "relaxed_in": "r²SCAN+rVV10", "starting_structure": "a calculated one from the Alexandria database"}, "ground_state": {"method": "r²SCAN+rVV10", "program": "dft", "energy_above_hull_meV_per_atom": 98, "magnetic_order": "none"}, "notes_on_the_results": {"notes": ["The conduction band comes within 0.02 eV of its bottom at a point near k = (0.5, 0, 0) too.", "HSE06 puts a band edge in another valley, so the masses may differ from these."]}, "run_times": {"this_property": ["r²SCAN+rVV10 single point with band energies, 6 runs (18 atoms, 24 k-points): from 13 s (bands at 28 k-points) to 87 s (bands at 320 k-points) on 16 vCPUs (AMD EPYC), summing to 4.0 min.", "r²SCAN+rVV10 single point with band energies (18 atoms, 24 k-points, bands at 1 k-point): 20 s on 4 vCPUs (AMD EPYC).", "BoltzTraP2, band interpolation and Boltzmann transport (18 atoms, 3 bands, 504 irreducible k-points): 10 s on 4 vCPUs (AMD EPYC).", "Together these used 66 vCPU-minutes."]}}